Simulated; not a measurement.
{"formula": "Ni2AsSe2", "space_group": "P6_3/mmc", "property": "one free layer's structure and bands, and the energy to peel it off the crystal", "method": {"name": "r²SCAN+rVV10", "program": "dft", "known_error": "In our tests its exfoliation energies lay within the wide scatter of measurements for three crystals and 35% under the one measurement for a fourth, and of gapless layers only graphene has been compared, whose work function it put 0.3 eV too low."}, "notes": ["The layer's values leave out spin–orbit coupling.", "The shortest contact between the crystal's layers is Se–Se.", "The layer was relaxed with about 14 Å of vacuum between its images, keeping its symmetry, and wasn't tested for distortions or unstable vibrations. Its cell is converged to about 0.3% by its stress, with any steps made between relaxations in fixed cells.", "The space group and the ground state are the bulk crystal's, as are the sizes of the errors in the later notes, though their warnings about the method hold for the layer too."], "structure": {"free_layer": {"layer_group_in_its_standard_setting": "p-6m2", "cell": {"a": 3.564, "b": 3.564, "gamma": 120.0}, "columns": ["element", "x", "y", "height_Å"], "atoms": [["Ni", 0.6667, 0.3333, -1.255], ["Ni", 0.6667, 0.3333, 1.255], ["As", 0.3333, 0.6667, 0.0], ["Se", 0.0, 0.0, -2.421], ["Se", 0.0, 0.0, 2.421]], "relaxed_in": "r²SCAN+rVV10"}, "bulk_crystal": {"cell": {"a": 3.594, "c": 14.903}, "sites": [["Ni", "4e", 0, 0, 0.1655], ["As", "2c", "1/3", "2/3", 0.25], ["Se", "4f", "1/3", "2/3", 0.5896]], "relaxed_in": "r²SCAN+rVV10", "starting_structure": "a guess, made by putting other elements into a structure that a learned potential had relaxed, and scaling its cell"}}, "values": {"exfoliation_energy_meV_per_Å2": 31.2, "exfoliation_energy_meV_per_atom": 70, "layer_band_gap_eV": 0.0, "layer_states_at_fermi_level_per_eV_per_atom": 0.46, "layer_work_function_eV": 5.36, "layer_magnetic_order": "none", "layer_thickness_between_outermost_nuclei_Å": 4.84, "layer_strain_when_freed_percent": -0.8, "layer_spacing_in_the_crystal_Å": 7.45, "shortest_contact_between_layers_Å": 3.38}, "ground_state": {"method": "r²SCAN+rVV10", "program": "dft", "energy_above_hull_meV_per_atom": 11, "magnetic_order": "none"}, "run_times": {"this_property": ["r²SCAN+rVV10 single point, 5 runs (10 atoms, 1,280 k-points): 12 to 28 s each on 16 vCPUs, summing to 1.7 min.", "r²SCAN+rVV10 single point, 4 runs (5 atoms, 256 k-points, cell with vacuum): from 12 s to 30 s (spin-polarised) on 4 vCPUs, summing to 76 s.", "r²SCAN+rVV10 relaxation in a fixed cell, 3 runs (5 atoms, 256 k-points, cell with vacuum): from 15 s (4 steps) to 19 s (5 steps) on 4 vCPUs (AMD EPYC), summing to 50 s.", "r²SCAN+rVV10 single point with band energies (5 atoms, 256 k-points, bands at 111 k-points, cell with vacuum): 27 s on 4 vCPUs (AMD EPYC).", "Together these used 37 vCPU-minutes."]}}